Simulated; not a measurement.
{"formula": "Rb2TiSe3", "space_group": "P-1", "property": "band gap", "method": {"name": "HSE06, without phonons or spin–orbit coupling, but for the values that name the coupling", "program": "dft", "known_error": "In our tests on 150 semiconductors to which it gave 1 to 4 eV, HSE06 missed the measured gap by 0.3 eV on average, and was up to about 1 eV too narrow in ionic ones."}, "notes": ["HSE06's band edges were sought on its k-mesh, at points where the ground state's bands lie at or near their edges, and where its own levels pointed to a narrower gap. So a place that symmetry doesn't fix is usually taken from those bands, and is only rough.", "Coordinates of k are in the reciprocal axes of the conventional cell."], "structure": {"cell": {"a": 7.121, "b": 7.641, "c": 8.923, "alpha": 72.8, "beta": 69.95, "gamma": 66.08}, "sites": [["Rb", "2i", 0.0867, 0.1954, 0.1373], ["Rb", "2i", 0.3467, 0.5449, 0.3117], ["Ti", "2i", 0.3701, 0.0562, 0.6809], ["Se", "2i", 0.1635, 0.3722, 0.7259], ["Se", "2i", 0.2759, 0.949, 0.491], ["Se", "2i", 0.3825, 0.8242, 0.918]], "relaxed_in": "r²SCAN+rVV10", "starting_structure": "a guess, made by putting other elements into another crystal's structure, and relaxing or resizing it with learned potentials"}, "values": {"band_gap_eV": 2.11, "gap_type": "indirect, but nearly direct", "valence_top_at": "near k = (0.09, 0.32, 0.32)", "conduction_bottom_at": "Γ", "least_direct_gap_eV": 2.13, "least_direct_gap_at": "Γ", "band_gap_with_spin_orbit_eV": 2.1}, "ground_state": {"method": "r²SCAN+rVV10", "program": "dft", "energy_above_hull_meV_per_atom": 16, "band_gap_eV": 1.41, "magnetic_order": "none"}, "notes_on_the_results": {"notes": ["The gap with spin–orbit coupling is HSE06's, less the 0.01 eV that the coupling takes from the gap in r²SCAN on this structure.", "The remaining notes are on the crystal's structure and ground state.", "The crystal lies 16 meV per atom above another structure of this formula, one from Alexandria in space group C2/c."]}, "run_times": {"this_property": ["HSE06 single point with band energies (12 atoms, 48 k-points, bands at 6 k-points): 30 s on 32 vCPUs (Intel Xeon).", "r²SCAN single point (12 atoms, 36 k-points): 14 s on 4 vCPUs (Intel Xeon).", "r²SCAN single point (12 atoms, 120 k-points): 25 s on 16 vCPUs (Intel Xeon).", "r²SCAN single point with band energies, 2 runs (12 atoms, 36 k-points): 6 s (bands at 105 k-points) and 23 s (bands at 37 k-points) on 16 vCPUs.", "r²SCAN single point with band energies (12 atoms, 36 k-points, bands at 15 k-points): 23 s on 4 vCPUs (Intel Xeon).", "r²SCAN+SOC single point with band energies (12 atoms, 36 k-points, with a search for the band edges over many further k-points): 27 s on 16 vCPUs (Intel Xeon).", "Together these used 40 vCPU-minutes.", "Of these, the runs added for a study of the band edges with spin–orbit coupling (methods run: r²SCAN, r²SCAN+SOC) used 24 vCPU-minutes.", "A calculation may also rest on runs that weren't added for it."]}}